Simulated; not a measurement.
{"material": "amorphous SiO₂/largely crystalline HfO₂ with an oxide layer of 50% Ge and 50% Zr", "family": "dipole layers between amorphous silica and largely crystalline hafnia", "design": {"dopant": "Ge", "codopant": "Zr", "share": 50}, "added_cations_1e14_per_cm2": {"Ge": 3.63, "Zr": 3.63}, "method": "Learned potentials made this structure. NEP89 quenched the two films, and PET-MAD relaxed them, and then, with every mass set to 25 u, melted the middle of the stack at 5000 K, held it at 3200 K for 4.5 ps, cooled it to 1400 K in 9 ps and then to 100 K, and relaxed it. r²SCAN at 500 eV (PAW, Γ point, dipole correction) then relaxed it for up to 12 steps, towards 0.12 eV/Å. Atoms tagged 0 stayed where the potentials put them, and those tagged 2 moved as one body. The undoped stacks' and crystalline oxides' values were calculated beforehand in the DFT code, with the same PAW files. A threshold shift is the vacuum step of a blank, which is the same stack with a layer of HfO₂, less this stack's.", "check_against_measurements": "This method missed its check: for six elements, differences between mean shifts were 0.32 V off, where 0.25 was allowed and predicting no change gives 0.44. That supports a large change's direction, and not its size. The other quantities are unchecked. No measured shift was compared for Ge. No measured shift was compared for Zr.", "limits": "There is no silicon channel, gate metal or fixed charge, and the layer was put at the interface by hand. The potentials have no explicit long-range electrostatics. PET-MAD's energies favour large dipoles more than r²SCAN's do, so it probably exaggerates differences between layers. The slab's free faces can set its gap. The melt's height is fixed by an assumed volume for each oxide, which the added thickness mostly repeats.", "note": "This is one small glass. Its step scatters from glass to glass by 0.6 to 1.2 V, depending on the layer, so only the mean of many is a prediction. A state's shares are as the DFT code divides it among the atoms, and another division would give other shares.", "zero_of_the_shifts": "The blank only adds HfO₂ to HfO₂, which should shift nothing, yet its vacuum step lies 0.26 ± 0.05 V from that of the stack with no layer, for an unknown cause. So the zero of these shifts is unsure by about that much, and those from the blank were mostly more negative than the measured ones. This layer's mean shift is negative from the blank and positive from the stack with no layer, so the calculation doesn't show which way it moves a threshold.", "threshold_shift_of_all_cells_V": {"mean": -0.046, "standard_error": 0.062, "cells": 127, "mean_from_the_stack_with_no_layer": 0.218}, "r2SCAN": {"vacuum_step_hafnia_less_silica_eV": -1.487, "slab_gap_eV": 4.37, "highest_filled_state_shares": {"O": 0.95, "Si": 0.0, "Hf": 0.05, "Ge": 0.0, "Zr": 0.0}, "lowest_empty_state_shares": {"O": 0.41, "Si": 0.0, "Hf": 0.52, "Ge": 0.02, "Zr": 0.05}, "threshold_shift_V": 0.22, "largest_force_left_eV_per_angstrom": 0.077, "dopants": {"Ge": {"effective_coordination_number": 4.2, "oxygen_bond_angstrom": 1.775, "share_of_its_oxygens_on_Si": 0.29, "share_of_its_oxygens_on_Hf": 0.47}, "Zr": {"effective_coordination_number": 4.74, "oxygen_bond_angstrom": 2.053, "share_of_its_oxygens_on_Si": 0.29, "share_of_its_oxygens_on_Hf": 0.41}}, "Si_O_Si_bridges": 43, "oxygens_on_one_Si": 10, "O_O_bonds": 0}, "structure_from_the_learned_potentials": {"cell_angstrom": [10.5, 10.5, 29.0], "elements": "O O Si O O O O O O Si Si O Si Si Si O O O Si O O O Si O O O Si Si O O Si O O O Si O Si O O Si O O O O O Si O Si O Si Si O O Si Si Si O O O O O Si O O O O Si Si O O O O Hf O O Hf Hf O O Hf O O O Hf O O O O O O O O O Hf O O O Hf Hf O O Hf O Hf O O Hf O Hf O Hf O O O Hf O Hf Hf O O O O O Hf Hf O Hf Hf Hf Hf O O O O O O Hf O O O O Hf O O O O O O Ge Ge O O O O O O Zr Ge O O O Ge Zr Zr O Zr O O", "tags": "011110111000001011111011111000010110111000100010011000110110111011010101211221211111222112112222112221111222212121111222221121121111112211222222111111111111111111111111", "positions_angstrom": [[4.499, 5.243, 7.977], [2.152, 2.691, 9.469], [5.567, 3.54, 11.555], [6.692, 8.418, 13.776], [3.258, 9.743, 9.52], [5.368, 9.921, 7.807], [5.368, 6.23, 14.743], [7.918, 1.51, 15.502], [8.708, 5.308, 11.27], [0.792, 3.009, 8.628], [7.914, 2.068, 6.353], [8.447, 5.785, 8.487], [2.76, 0.124, 5.613], [0.438, 2.083, 5.843], [8.703, 6.351, 9.976], [2.792, 8.955, 5.2], [1.532, 6.221, 11.927], [2.372, 0.335, 11.733], [0.539, 7.346, 11.322], [10.488, 4.885, 13.59], [0.816, 9.964, 13.796], [0.823, 3.657, 5.458], [6.06, 7.471, 10.901], [6.092, 0.917, 9.825], [7.554, 7.475, 10.257], [8.558, 0.764, 10.548], [2.845, 3.478, 10.678], [3.788, 9.513, 8.001], [1.086, 4.467, 7.909], [6.609, 2.054, 5.348], [2.963, 7.455, 6.03], [4.969, 7.005, 9.812], [4.731, 3.863, 5.723], [6.918, 2.665, 11.544], [4.616, 5.456, 9.551], [4.02, 1.155, 5.194], [1.519, 4.922, 12.872], [9.896, 7.487, 12.502], [5.549, 8.898, 11.426], [8.201, 5.135, 7.03], [9.337, 1.757, 5.6], [6.716, 5.608, 6.461], [0.014, 1.388, 12.095], [8.079, 3.522, 7.057], [2.84, 0.066, 7.232], [6.01, 0.874, 8.223], [5.774, 4.598, 10.318], [5.057, 2.26, 5.881], [9.622, 5.495, 6.259], [10.085, 1.275, 10.534], [7.088, 1.124, 11.097], [3.342, 8.028, 7.507], [1.396, 0.926, 5.153], [5.08, 5.308, 6.448], [1.955, 9.995, 10.424], [6.485, 6.798, 13.74], [7.493, 1.018, 7.544], [0.618, 0.231, 9.802], [5.282, 4.033, 13.078], [1.676, 6.366, 6.047], [3.223, 4.984, 10.194], [5.871, 9.528, 12.892], [10.101, 2.697, 9.689], [4.261, 6.503, 5.65], [10.212, 6.96, 9.97], [2.474, 4.93, 14.176], [0.707, 5.04, 6.397], [1.286, 0.722, 12.884], [0.707, 1.94, 7.425], [4.201, 2.732, 11.145], [5.08, 1.998, 7.494], [6.746, 0.318, 12.469], [9.088, 4.852, 22.308], [5.645, 10.404, 20.186], [9.46, 9.601, 16.181], [3.836, 2.265, 23.414], [7.336, 2.266, 23.416], [3.623, 10.428, 18.451], [5.585, 6.214, 23.789], [0.605, 5.155, 15.917], [1.727, 10.318, 20.113], [2.038, 7.7, 20.001], [7.911, 6.03, 14.022], [9.289, 9.265, 18.295], [0.332, 8.988, 22.032], [9.089, 3.41, 23.838], [3.836, 8.988, 22.029], [0.921, 5.602, 17.938], [9.345, 0.864, 18.02], [3.84, 6.266, 21.83], [0.906, 9.014, 17.78], [5.622, 7.685, 19.787], [7.33, 8.986, 22.031], [9.08, 10.1, 22.315], [7.334, 6.268, 21.83], [9.081, 0.966, 23.788], [4.018, 2.687, 18.132], [0.493, 6.402, 19.742], [5.584, 10.104, 22.318], [7.34, 3.737, 22.022], [2.085, 3.407, 23.832], [0.19, 1.482, 19.767], [8.947, 2.502, 20.063], [5.626, 4.103, 18.534], [9.242, 5.192, 20.085], [0.336, 6.268, 21.829], [5.588, 4.854, 22.307], [5.585, 0.969, 23.795], [0.333, 7.511, 23.418], [7.444, 8.486, 18.296], [3.834, 7.512, 23.418], [2.796, 7.935, 15.11], [9.08, 8.656, 23.843], [5.552, 5.222, 20.229], [8.97, 3.966, 18.401], [9.435, 7.653, 19.53], [7.458, 6.798, 19.702], [0.334, 2.264, 23.412], [2.084, 6.212, 23.785], [3.838, 3.736, 22.02], [2.084, 0.965, 23.785], [0.332, 1.017, 21.829], [7.336, 5.404, 18.333], [7.311, 1.306, 19.654], [7.331, 7.512, 23.419], [5.752, 3.97, 16.398], [2.272, 3.873, 18.494], [2.084, 10.099, 22.313], [5.45, 9.228, 18.328], [3.889, 6.582, 19.732], [9.459, 4.353, 16.499], [9.076, 10.324, 20.123], [5.705, 2.537, 19.998], [0.416, 1.545, 15.874], [3.842, 1.017, 21.831], [2.084, 8.655, 23.841], [3.987, 1.397, 19.759], [0.345, 3.079, 18.492], [7.332, 1.018, 21.832], [0.336, 3.737, 22.018], [5.581, 8.658, 23.847], [2.088, 4.851, 22.307], [9.084, 6.214, 23.787], [5.587, 3.412, 23.833], [0.266, 7.029, 15.507], [2.139, 5.101, 20.198], [2.044, 1.853, 13.747], [3.667, 8.05, 18.26], [9.38, 0.884, 16.2], [9.184, 5.912, 12.869], [6.353, 0.587, 17.89], [3.911, 5.25, 18.238], [6.069, 6.492, 12.196], [7.315, 2.82, 18.06], [4.539, 9.89, 13.733], [2.175, 2.334, 19.914], [6.174, 1.93, 16.356], [2.324, 9.149, 18.864], [2.172, 3.759, 16.411], [2.69, 10.331, 15.894], [4.46, 2.18, 15.242], [3.963, 9.206, 15.26], [4.489, 4.434, 14.811], [2.422, 1.815, 15.616], [5.315, 9.216, 16.315], [0.99, 8.861, 15.473], [1.786, 3.681, 11.886], [1.455, 8.573, 10.977]]}, "structure_after_r2SCAN": {"cell_angstrom": [10.5, 10.5, 29.0], "elements": "O O Si O O O O O O Si Si O Si Si Si O O O Si O O O Si O O O Si Si O O Si O O O Si O Si O O Si O O O O O Si O Si O Si Si O O Si Si Si O O O O O Si O O O O Si Si O O O O Hf O O Hf Hf O O Hf O O O Hf O O O O O O O O O Hf O O O Hf Hf O O Hf O Hf O O Hf O Hf O Hf O O O Hf O Hf Hf O O O O O Hf Hf O Hf Hf Hf Hf O O O O O O Hf O O O O Hf O O O O O O Ge Ge O O O O O O Zr Ge O O O Ge Zr Zr O Zr O O", "tags": "011110111000001011111011111000010110111000100010011000110110111011010101211221211111222112112222112221111222212121111222221121121111112211222222111111111111111111111111", "positions_angstrom": [[4.499, 5.243, 7.977], [2.152, 2.747, 9.498], [5.552, 3.732, 11.573], [6.774, 8.648, 13.69], [3.246, 9.79, 9.509], [5.368, 9.921, 7.807], [5.353, 6.576, 14.678], [8.073, 1.998, 15.422], [8.71, 5.471, 11.244], [0.792, 3.009, 8.628], [7.914, 2.068, 6.353], [8.447, 5.785, 8.487], [2.76, 0.124, 5.613], [0.438, 2.083, 5.843], [8.686, 6.472, 9.92], [2.792, 8.955, 5.2], [1.47, 6.39, 11.81], [2.441, 0.525, 11.676], [0.48, 7.539, 11.262], [10.495, 5.123, 13.569], [0.939, 10.229, 13.79], [0.823, 3.657, 5.458], [6.054, 7.632, 10.825], [6.103, 1.023, 9.818], [7.521, 7.592, 10.132], [8.561, 0.902, 10.642], [2.824, 3.614, 10.67], [3.788, 9.513, 8.001], [1.086, 4.467, 7.909], [6.609, 2.054, 5.348], [2.963, 7.455, 6.03], [4.926, 7.143, 9.774], [4.731, 3.863, 5.723], [6.901, 2.853, 11.518], [4.589, 5.584, 9.53], [4.02, 1.155, 5.194], [1.494, 5.134, 12.798], [9.849, 7.682, 12.448], [5.598, 9.081, 11.344], [8.201, 5.135, 7.03], [9.337, 1.757, 5.6], [6.716, 5.608, 6.461], [0.096, 1.594, 12.097], [8.079, 3.522, 7.057], [2.84, 0.066, 7.232], [6.01, 0.874, 8.223], [5.752, 4.774, 10.327], [5.057, 2.26, 5.881], [9.622, 5.495, 6.259], [10.086, 1.407, 10.57], [7.07, 1.305, 11.097], [3.342, 8.028, 7.507], [1.396, 0.926, 5.153], [5.08, 5.308, 6.448], [1.965, 10.144, 10.413], [6.519, 7.041, 13.681], [7.493, 1.018, 7.544], [0.611, 0.37, 9.818], [5.293, 4.295, 13.077], [1.676, 6.366, 6.047], [3.188, 5.112, 10.156], [5.872, 9.702, 12.825], [10.079, 2.791, 9.675], [4.261, 6.503, 5.65], [10.164, 7.161, 9.902], [2.474, 5.239, 14.079], [0.707, 5.04, 6.397], [1.405, 0.962, 12.851], [0.707, 1.94, 7.425], [4.186, 2.914, 11.19], [5.08, 1.998, 7.494], [6.678, 0.545, 12.474], [9.23, 5.439, 22.263], [5.784, 10.968, 20.138], [9.558, 10.072, 16.185], [3.979, 2.853, 23.368], [7.479, 2.854, 23.37], [3.747, 10.971, 18.407], [5.728, 6.802, 23.743], [0.741, 5.564, 15.846], [1.841, 10.871, 20.058], [2.162, 8.245, 19.974], [7.905, 6.223, 13.989], [9.408, 9.797, 18.292], [0.475, 9.576, 21.987], [9.231, 3.997, 23.792], [3.978, 9.575, 21.984], [1.052, 6.102, 17.863], [9.454, 1.4, 17.974], [3.982, 6.854, 21.785], [1.014, 9.493, 17.77], [5.751, 8.23, 19.739], [7.473, 9.574, 21.985], [9.223, 10.688, 22.27], [7.476, 6.855, 21.785], [9.224, 1.554, 23.742], [4.168, 3.232, 18.122], [0.631, 6.934, 19.679], [5.726, 10.692, 22.273], [7.483, 4.325, 21.976], [2.228, 3.995, 23.786], [0.338, 2.044, 19.734], [9.079, 3.056, 20.003], [5.769, 4.64, 18.478], [9.389, 5.737, 20.038], [0.479, 6.856, 21.783], [5.731, 5.442, 22.261], [5.727, 1.557, 23.749], [0.475, 8.098, 23.373], [7.574, 9.024, 18.284], [3.977, 8.1, 23.373], [2.848, 8.204, 15.286], [9.223, 9.243, 23.797], [5.709, 5.785, 20.172], [9.108, 4.493, 18.351], [9.568, 8.188, 19.511], [7.586, 7.33, 19.652], [0.477, 2.852, 23.367], [2.226, 6.8, 23.739], [3.981, 4.324, 21.975], [2.227, 1.553, 23.74], [0.475, 1.605, 21.784], [7.484, 5.938, 18.275], [7.456, 1.85, 19.599], [7.473, 8.099, 23.374], [5.84, 4.44, 16.345], [2.425, 4.395, 18.438], [2.226, 10.687, 22.268], [5.58, 9.745, 18.278], [4.018, 7.12, 19.685], [9.608, 4.767, 16.441], [9.206, 10.889, 20.09], [5.867, 3.093, 19.952], [0.568, 1.947, 15.85], [3.984, 1.605, 21.786], [2.226, 9.242, 23.796], [4.143, 1.942, 19.713], [0.493, 3.612, 18.457], [7.474, 1.605, 21.786], [0.479, 4.325, 21.973], [5.724, 9.246, 23.802], [2.23, 5.439, 22.261], [9.227, 6.802, 23.741], [5.729, 3.999, 23.788], [0.29, 7.413, 15.433], [2.275, 5.652, 20.145], [2.199, 2.089, 13.698], [3.79, 8.589, 18.236], [9.501, 1.354, 16.161], [9.172, 6.103, 12.831], [6.473, 1.104, 17.823], [4.049, 5.788, 18.191], [6.1, 6.7, 12.148], [7.454, 3.347, 17.995], [4.517, 9.973, 13.661], [2.327, 2.878, 19.873], [6.342, 2.434, 16.293], [2.448, 9.686, 18.83], [2.35, 4.174, 16.353], [2.818, 10.674, 15.851], [4.58, 2.567, 15.247], [4.044, 9.462, 15.28], [4.483, 4.792, 14.794], [2.559, 2.148, 15.569], [5.438, 9.591, 16.279], [1.057, 9.212, 15.501], [1.748, 3.858, 11.858], [1.418, 8.769, 11.02]]}, "run_times": ["melt and quench of 2 cells with the learned potential PET-MAD, 64 runs (168 atoms): 2,109 to 6,136 s each on 4 vCPUs (AMD EPYC, Intel Xeon).", "r²SCAN relaxation, 128 runs (168 atoms): 109 to 1,569 s each on 16 vCPUs (AMD EPYC, Intel Xeon).", "HSE06 single point, 4 runs (168 atoms): 424 to 1,477 s each on 16 vCPUs (AMD EPYC, Intel Xeon)."]}